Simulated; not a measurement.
{"formula": "Rh7Ir3", "space_group": "C2/m", "property": "relaxed structure and formation energy", "method": {"name": "r²SCAN", "program": "our DFT code", "known_error": "On alloys and other crystals with few anions or none in our tests, it missed measured formation enthalpies by 0.05 eV per atom and volumes by 1.5% on average. Its competing phases and elements may have used any of our builds. Put on one zero, their energies agreed within 0.13 meV per atom in nine of ten, but about one magnetic run in fifty ended in another state."}, "notes": ["A learned potential took the relaxation's first steps, and DFT finished it. No distortion of lower symmetry was looked for, except any that an order of spins or orbitals brings, so the crystal may be unstable against one.", "The values with spin–orbit coupling rest on a further run, with no atom moved. All the others leave it out. In our tests on six compounds, our DFT code and VASP differed by 0.01 eV per atom on average in the coupling's effect on the formation energy.", "The hull is built from a list of measured and predicted phases of these elements, in the same method. Most of those were relaxed by a learned potential and then loosely by DFT, which in a few left the potential's cell as it was.", "In our tests the cohesive energies of 22 transition metals missed by 0.4 eV per atom on average, and a compound carries its elements' errors in proportion.", "The states at the Fermi level are averaged over about 0.1 eV.", "A label such as Rh1 counts that element's sites, in the structure's order.", "The formation energy is relative to fcc Rh and fcc Ir.", "Our list of phases has no other structure of this formula, so none was compared."], "structure": {"cell": {"a": 13.745, "b": 3.811, "c": 5.392, "beta": 101.24}, "sites": [["Rh", "2a", 0, 0, 0], ["Rh", "4i", 0.1994, 0, 0.5995], ["Rh", "4i", 0.3995, 0, 0.1997], ["Rh", "4i", 0.4009, 0, 0.7009], ["Ir", "2c", 0, 0, 0.5], ["Ir", "4i", 0.2012, 0, 0.1003]], "relaxed_in": "r²SCAN", "before_relaxation": {"source": "a calculated one from the Alexandria database", "space_group": "C2/m", "cell": {"a": 13.89, "b": 3.846, "c": 5.45, "beta": 101.24}, "sites": [["Rh", "2a", 0, 0, 0], ["Rh", "4i", 0.1993, 0, 0.5994], ["Rh", "4i", 0.3993, 0, 0.1995], ["Rh", "4i", 0.4011, 0, 0.701], ["Ir", "2c", 0, 0, 0.5], ["Ir", "4i", 0.2016, 0, 0.1002]]}}, "values": {"formation_energy_eV_per_atom": -0.014, "energy_above_hull_meV_per_atom": 9, "cohesive_energy_eV_per_atom": 5.96, "band_gap_eV": 0.0, "states_at_fermi_level_per_eV_per_atom": 1.13, "unenhanced_sommerfeld_coefficient_mJ_per_K2_per_mol_of_atoms": 2.65, "density_g_per_cm3": 15.55, "volume_Å3_per_atom": 13.85, "magnetic_order": "none", "formation_energy_with_spin_orbit_eV_per_atom": -0.025, "band_gap_with_spin_orbit_eV": 0.0, "states_at_fermi_level_with_spin_orbit_per_eV_per_atom": 1.13, "dimensions_of_bonding": 3, "is_polar": false, "nearest_neighbours_Å": {"Rh–Ir": 2.67, "Rh–Rh": 2.69}, "neighbours": {"Rh1": "8 Rh (4 at 2.69 and 4 at 2.70 Å) and 4 Ir (2 at 2.70 and 2 at 2.71 Å) [cuboctahedron]", "Rh2": "7 Rh (2 at 2.69, 4 at 2.70 and 1 at 2.72 Å) and 5 Ir (3 at 2.69 and 2 at 2.70 Å) [cuboctahedron]", "Rh3": "5 Ir (1 at 2.67 and 4 at 2.70 Å) and 7 Rh (4 at 2.69 and 3 at 2.70 Å) [cuboctahedron]", "Rh4": "8 Rh (4 at 2.69, 3 at 2.70 and 1 at 2.72 Å) and 4 Ir (2 at 2.69 and 2 at 2.71 Å) [cuboctahedron]", "Ir1": "12 Rh (6 at 2.69 and 6 at 2.70 Å) [cuboctahedron]", "Ir2": "10 Rh at 2.67 to 2.71 Å and 2 Ir at 2.68 Å [cuboctahedron]"}, "lowest_mixture_of_other_formulas": [{"formula": "Rh2Ir", "space_group": "Immm", "share_of_atoms": 0.75, "formation_energy_eV_per_atom": -0.025, "structure_is_from": "Alexandria"}, {"formula": "Rh4Ir", "space_group": "I4/m", "share_of_atoms": 0.25, "formation_energy_eV_per_atom": -0.018, "structure_is_from": "Alexandria"}], "energy_above_that_mixture_meV_per_atom": 9}, "notes_on_the_results": {"notes": ["The relaxed crystal is itself among the listed phases, one from Alexandria.", "No lower state came from starting with parallel or opposed spins."]}, "run_times": {"relaxation_and_ground_state": ["The learned potential PET-MAD, first guess at the structure, which DFT may not use (10 atoms): 10 s on 4 vCPUs (Intel Xeon).", "Our DFT code, r²SCAN single point, 2 runs (10 atoms): 10 s (240 k-points, light settings) and 11 s (72 k-points, spin-polarised) on 4 vCPUs (AMD EPYC).", "Our DFT code, r²SCAN single point, 20 runs (10 atoms): from 6 s to 18 s (both of those: 240 k-points, spin-polarised, light settings) on 16 vCPUs, summing to 3.3 min.", "Our DFT code, r²SCAN relaxation, 2 runs (10 atoms, 4 steps): 8 s (280 k-points) and 14 s (756 k-points) on 16 vCPUs (AMD EPYC).", "Our DFT code, r²SCAN single point with band energies (10 atoms, 360 k-points, bands at 432 k-points): 15 s on 16 vCPUs (AMD EPYC).", "Our DFT code, r²SCAN single point with density of states (10 atoms, 144 k-points, 1,152-point k-mesh for the density of states): 11 s on 16 vCPUs (Intel Xeon).", "Our DFT code, r²SCAN+SOC single point with density of states (10 atoms, 144 k-points, 1,152-point k-mesh for the density of states): 29 s on 16 vCPUs (AMD EPYC).", "Together these used 76 vCPU-minutes."]}}